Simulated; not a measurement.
{"formula": "Cu6MgOF11", "space_group": "P1", "property": "relaxed structure and formation energy", "method": {"name": "r²SCAN", "program": "dft", "known_error": "On oxides and halides in our tests, it missed measured formation enthalpies by 0.07 eV per atom and volumes by 1% on average. Its competing phases and elements may have used any of our builds. Put on one zero, their energies agreed within 0.13 meV per atom in nine of ten, but about one magnetic run in fifty ended in another state."}, "notes": ["The hull is built from a list of measured and predicted phases of these elements, in the same method. Most of those were relaxed by a learned potential and then loosely by DFT, which in a few left the potential's cell as it was.", "In our tests the cohesive energies of 22 transition metals missed by 0.4 eV per atom on average, and a compound carries its elements' errors in proportion.", "The states at the Fermi level are averaged over about 0.1 eV.", "A label such as Cu1 counts that element's sites, in the structure's order.", "The formation energy is relative to fcc Cu, hcp Mg, O₂ molecules and F₂ molecules.", "r²SCAN binds monovalent Cu in oxides too weakly against divalent Cu and the metal, by about 0.1 eV for each Cu atom in our test against measurement. So it makes Cu₂O unstable against CuO and Cu, though the real one is stable.", "Without a U, r²SCAN can turn an insulating oxide or halide with moments into a metal.", "r²SCAN can give a metal moments that are too large, or that the real one lacks, and can choose the wrong order."], "caution": "Some of these results are doubtful; see the notes after them.", "values": {"formation_energy_eV_per_atom": -1.919, "energy_above_hull_meV_per_atom": 72, "cohesive_energy_eV_per_atom": 3.9, "band_gap_eV": 0.0, "states_at_fermi_level_per_eV_per_atom": 0.29, "unenhanced_sommerfeld_coefficient_mJ_per_K2_per_mol_of_atoms": 0.68, "density_g_per_cm3": 4.68, "volume_Å3_per_atom": 11.77, "magnetic_order": "ferromagnetic", "kind_of_order_is_decided_in_this_method": false, "net_moment_μB_per_formula_unit": 5.0, "dimensions_of_bonding": 3, "is_polar": true, "nearest_neighbours_Å": {"Cu–F": 1.86, "Cu–O": 1.87, "Mg–F": 1.92}, "neighbours": {"Cu1": "1 O at 1.91 Å and 5 F at 1.91 to 2.46 Å [CuOF₅ octahedron, uneven bonds, angles 78 to 107°]", "Cu2": "6 F (4 at 1.92 to 1.95 and 2 at 2.29 to 2.33 Å) [CuF₆ octahedron, uneven bonds, angles 76 to 111°]", "Cu3": "4 F (3 at 1.86 to 2.04 and 1 at 2.77 Å), 1 O at 1.87 Å and 1 Cu at 2.75 Å [CuF₃O square, angles 82 to 96°; 2 more F at 3.07 Å]", "Cu4": "1 O at 1.91 Å and 4 F at 1.93 to 2.18 Å [distorted CuOF₄ square pyramid]", "Cu5": "1 O at 1.89 Å and 5 F (3 at 1.90 to 2.05 and 2 at 2.51 to 2.54 Å)", "Cu6": "6 F (5 at 1.95 to 2.16 and 1 at 2.54 Å) [CuF₆ octahedron, uneven bonds, angles 71 to 104°]", "Mg": "6 F at 1.92 to 2.04 Å [MgF₆ octahedron, angles 79 to 103°]", "O": "4 Cu (1 at 1.87, 1 at 1.89 and 2 at 1.91 Å)", "F1": "3 Cu (1 at 1.95, 1 at 1.97 and 1 at 2.03 Å)", "F2": "1 Mg at 1.92 Å and 3 Cu (1 at 1.93, 1 at 2.29 and 1 at 2.77 Å)", "F3": "4 Cu (3 at 2.04 to 2.11 and 1 at 2.46 Å)", "F4": "3 Cu (1 at 1.92 and 2 at 2.54 Å) and 1 Mg at 2.04 Å", "F5, F7 and F11": "1 Mg at 1.98 to 2.01 Å and 2 Cu at 1.94 to 2.16 Å", "F6": "3 Cu (1 at 1.95, 1 at 1.97 and 1 at 2.29 Å, the nearest two 107° apart)", "F8": "2 Cu at 1.86 and 2.51 Å and 1 Mg at 1.94 Å", "F9": "3 Cu (1 at 1.98, 1 at 2.05 and 1 at 2.18 Å)", "F10": "3 Cu (1 at 1.90, 1 at 1.91 and 1 at 2.33 Å, the nearest two 139° apart)"}, "shortest_distances_of_other_pairs_Å": {"Cu–Mg": 2.8}, "lowest_mixture_of_other_formulas": [{"formula": "CuF2", "space_group": "P2_1/c", "share_of_atoms": 0.553, "formation_energy_eV_per_atom": -1.833, "structure_is_from": "the Materials Project"}, {"formula": "Cu2OF2", "space_group": "C2/c", "share_of_atoms": 0.263, "formation_energy_eV_per_atom": -1.414, "structure_is_from": "our own calculations"}, {"formula": "MgF2", "space_group": "P4_2/mnm", "share_of_atoms": 0.158, "formation_energy_eV_per_atom": -3.835, "structure_is_from": "the Materials Project"}, {"formula": "Cu", "share_of_atoms": 0.026}], "energy_above_that_mixture_meV_per_atom": 72}, "structure": {"cell": {"a": 5.077, "b": 5.553, "c": 8.047, "alpha": 89.03, "beta": 85.71, "gamma": 81.24}, "sites": [["Cu", "1a", 0, 0, 0], ["Cu", "1a", 0.0449, 0.3153, 0.674], ["Cu", "1a", 0.0053, 0.5932, 0.1999], ["Cu", "1a", 0.3443, 0.0074, 0.2619], ["Cu", "1a", 0.5091, 0.5341, -0.0012], ["Cu", "1a", 0.5629, 0.8585, 0.6767], ["Mg", "1a", 0.5553, 0.4393, 0.4897], ["O", "1a", 0.2589, 0.7779, 0.1077], ["F", "1a", 0.2235, 0.0257, 0.7821], ["F", "1a", 0.2786, 0.2744, 0.4183], ["F", "1a", 0.2574, 0.3041, 0.0977], ["F", "1a", 0.3403, 0.4794, 0.7147], ["F", "1a", 0.4, 0.7927, 0.4646], ["F", "1a", 0.7164, 0.7718, 0.8891], ["F", "1a", 0.7719, 0.1512, 0.586], ["F", "1a", 0.7271, 0.4225, 0.2654], ["F", "1a", 0.7747, 0.9137, 0.2086], ["F", "1a", 0.7758, 0.2767, 0.9177], ["F", "1a", 0.8454, 0.6013, 0.575]], "relaxed_in": "r²SCAN", "before_relaxation": {"source": "a calculated one from the Materials Project", "space_group": "P1", "cell": {"a": 5.15, "b": 5.487, "c": 8.436, "alpha": 87.54, "beta": 87.94, "gamma": 82.97}, "sites": [["Cu", "1a", 0, 0, 0], ["Cu", "1a", 0.003, 0.3517, 0.6853], ["Cu", "1a", 0.0116, 0.6045, 0.2375], ["Cu", "1a", 0.357, 0.0274, 0.2498], ["Cu", "1a", 0.511, 0.5433, 0.0107], ["Cu", "1a", 0.519, 0.8865, 0.6836], ["Mg", "1a", 0.5171, 0.4769, 0.4899], ["O", "1a", 0.2556, 0.7709, 0.114], ["F", "1a", 0.19, 0.0496, 0.7838], ["F", "1a", 0.2326, 0.342, 0.3844], ["F", "1a", 0.3068, 0.2798, 0.0776], ["F", "1a", 0.3106, 0.5273, 0.6985], ["F", "1a", 0.3734, 0.8363, 0.4501], ["F", "1a", 0.6789, 0.7975, 0.8986], ["F", "1a", 0.7114, 0.1839, 0.6006], ["F", "1a", 0.7145, 0.4411, 0.2884], ["F", "1a", 0.7857, 0.9244, 0.203], ["F", "1a", 0.7892, 0.3064, 0.9316], ["F", "1a", 0.8036, 0.6424, 0.5866]]}}, "notes_on_the_results": {"notes": ["DFT reaches this structure both by itself and after a learned potential has taken the relaxation's first steps. No distortion of lower symmetry was looked for, except any that an order of spins or orbitals brings, so the crystal may be unstable against one.", "The crystal's relaxation moved far from the starting structure.", "Through its 0 to 1 O and 4 to 6 F, each Cu shares a face with 0 to 1 Mg, edges with 1 to 3 Cu and 0 to 2 Mg, and corners with 5 to 9 Cu (Cu–O/F–Cu 91 to 148°) and 0 to 2 Mg. Through its 6 F, Mg shares a face with 1 Cu, edges with 2 Cu, and corners with 7 Cu.", "Learned potentials relaxed some other structures of this formula and put them higher, and DFT didn't calculate them, so one may still be lower.", "The magnetic order is undecided, since the lowest states are too close to rank with confidence.", "Its Fermi level lies about 0.2 eV above a gap of about 0.7 eV, with 1 electron between them for every 19 atoms."]}, "run_times": {"relaxation_and_ground_state": ["The learned potential PET-MAD, first guess at the structure, which DFT may not use (19 atoms): 24 s on 4 vCPUs (AMD EPYC).", "r²SCAN single point, 58 runs: from 13 s (19 atoms, 48 k-points, spin-polarised) to 4.5 min (38 atoms, 216 k-points, spin-polarised) on 16 vCPUs (AMD EPYC), summing to 39 min.", "r²SCAN relaxation, 4 runs (19 atoms, spin-polarised): from 24 s (80 k-points, 2 steps) to 89 s (180 k-points, 6 steps) on 16 vCPUs (AMD EPYC), summing to 4.0 min.", "r²SCAN single point with band energies, 2 runs (19 atoms, 432 k-points, spin-polarised): 89 s (bands at 14 k-points) and 3.1 min (bands at 502 k-points) on 16 vCPUs (AMD EPYC).", "Together these used 13 vCPU-hours."]}}